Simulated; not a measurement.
{"material": "amorphous SiO₂/largely crystalline HfO₂ with an oxide layer of 50% Ba and 50% Pa", "family": "dipole layers between amorphous silica and largely crystalline hafnia", "design": {"dopant": "Ba", "codopant": "Pa", "share": 50}, "added_cations_1e14_per_cm2": {"Ba": 3.63, "Pa": 3.63}, "method": "Learned potentials made this structure. NEP89 quenched the two films, and PET-MAD relaxed them, and then, with every mass set to 25 u, melted the middle of the stack at 5000 K, held it at 3200 K for 4.5 ps, cooled it to 1400 K in 9 ps and then to 100 K, and relaxed it. r²SCAN at 500 eV (PAW, Γ point, dipole correction) then relaxed it for up to 12 steps, towards 0.12 eV/Å. Atoms tagged 0 stayed where the potentials put them, and those tagged 2 moved as one body. The undoped stacks' and crystalline oxides' values were calculated beforehand in the DFT code, with the same PAW files. A threshold shift is the vacuum step of a blank, which is the same stack with a layer of HfO₂, less this stack's.", "check_against_measurements": "This method missed its check: for six elements, differences between mean shifts were 0.32 V off, where 0.25 was allowed and predicting no change gives 0.44. That supports a large change's direction, and not its size. The other quantities are unchecked. No measured shift was compared for Ba. No measured shift was compared for Pa.", "limits": "There is no silicon channel, gate metal or fixed charge, and the layer was put at the interface by hand. The potentials have no explicit long-range electrostatics. PET-MAD's energies favour large dipoles more than r²SCAN's do, so it probably exaggerates differences between layers. The slab's free faces can set its gap. The melt's height is fixed by an assumed volume for each oxide, which the added thickness mostly repeats.", "note": "This is one small glass. Its step scatters from glass to glass by 0.6 to 1.2 V, depending on the layer, so only the mean of many is a prediction. A state's shares are as the DFT code divides it among the atoms, and another division would give other shares.", "zero_of_the_shifts": "The blank only adds HfO₂ to HfO₂, which should shift nothing, yet its vacuum step lies 0.26 ± 0.05 V from that of the stack with no layer, for an unknown cause. So the zero of these shifts is unsure by about that much, and those from the blank were mostly more negative than the measured ones.", "threshold_shift_of_all_cells_V": {"mean": -0.665, "standard_error": 0.073, "cells": 128, "mean_from_the_stack_with_no_layer": -0.401}, "r2SCAN": {"vacuum_step_hafnia_less_silica_eV": -0.212, "slab_gap_eV": 2.761, "highest_filled_state_shares": {"O": 0.92, "Si": 0.0, "Hf": 0.04, "Pa": 0.04, "Ba": 0.0}, "lowest_empty_state_shares": {"O": 0.09, "Si": 0.0, "Hf": 0.01, "Pa": 0.9, "Ba": 0.0}, "threshold_shift_V": -0.959, "largest_force_left_eV_per_angstrom": 0.048, "dopants": {"Ba": {"effective_coordination_number": 5.25, "oxygen_bond_angstrom": 2.709, "share_of_its_oxygens_on_Si": 0.58, "share_of_its_oxygens_on_Hf": 0.37}, "Pa": {"effective_coordination_number": 4.94, "oxygen_bond_angstrom": 2.165, "share_of_its_oxygens_on_Si": 0.25, "share_of_its_oxygens_on_Hf": 0.55}}, "Si_O_Si_bridges": 41, "oxygens_on_one_Si": 14, "O_O_bonds": 0}, "structure_from_the_learned_potentials": {"cell_angstrom": [10.5, 10.5, 30.0], "elements": "O O O O O Si Si O O O O O O O Si O O Si O O O Si Si Si Si O O Si O O O Si O Si O O O O O O O Si O O O Si O Si O O Si Si O O Si O Si O O Si Si O O O Si O Si O O Si O Si Hf Hf Hf Hf Hf O O O O Hf O O Hf O Hf Hf Hf O O O O Hf O Hf O O O O O O O O O O O O O O O Hf Hf O Hf O Hf O O O Hf O Hf O O O O Hf O Hf O Hf Hf Hf O O O O O O O O O Hf Pa O O O O O O Pa O Ba O O Pa Pa O O Ba O O Ba O Ba", "tags": "1110111100111110000111101000101100000110110110000100000100101100011000012121212121222121221112221112222122112112122122121111221111112122122122111111111111111111111111", "positions_angstrom": [[4.23, 4.766, 18.756], [2.448, 7.503, 10.528], [2.26, 4.853, 10.198], [6.349, 4.383, 5.893], [5.233, 10.083, 11.121], [2.972, 6.048, 11.125], [0.507, 4.644, 15.856], [4.589, 5.851, 11.067], [3.03, 7.819, 6.245], [0.044, 4.913, 8.624], [9.631, 8.564, 10.336], [5.903, 9.969, 14.168], [7.72, 2.637, 12.375], [6.432, 7.677, 11.596], [3.89, 0.529, 11.1], [4.617, 9.996, 6.414], [5.6, 1.878, 5.899], [1.66, 4.864, 8.68], [2.139, 3.711, 7.648], [0.237, 5.057, 14.337], [10.151, 9.984, 12.67], [7.598, 3.461, 11.022], [2.484, 8.825, 9.578], [7.954, 4.515, 6.157], [6.158, 6.199, 10.894], [3.749, 8.804, 8.594], [10.024, 2.492, 7.579], [2.183, 3.877, 6.027], [6.356, 2.923, 10.124], [4.959, 3.397, 7.973], [10.068, 7.602, 18.603], [9.384, 9.971, 11.291], [3.728, 3.622, 5.597], [8.817, 10.15, 6.294], [9.662, 0.844, 5.562], [1.021, 2.878, 5.431], [1.15, 9.013, 8.592], [7.196, 5.058, 11.432], [6.436, 6.383, 9.322], [2.187, 6.271, 8.085], [9.86, 3.541, 16.265], [6.862, 9.209, 15.298], [5.723, 0.973, 8.372], [6.859, 8.992, 9.362], [2.65, 10.091, 10.591], [6.803, 7.678, 8.444], [1.872, 5.429, 5.618], [10.202, 9.527, 9.076], [5.679, 7.827, 7.275], [3.79, 1.096, 12.595], [5.149, 3.364, 6.345], [10.038, 2.383, 5.951], [9.385, 9.998, 7.795], [8.171, 4.303, 7.773], [5.798, 0.552, 6.79], [4.014, 1.798, 10.068], [9.48, 3.697, 8.521], [8.848, 3.365, 5.411], [10.072, 0.356, 10.092], [4.233, 8.568, 7.08], [6.551, 9.185, 10.94], [8.938, 3.394, 10.04], [7.244, 10.468, 6.41], [8.555, 5.945, 5.641], [9.135, 7.288, 6.36], [7.407, 1.743, 15.196], [5.254, 2.312, 9.144], [8.223, 7.359, 7.719], [0.26, 7.228, 6.538], [1.817, 6.752, 6.573], [8.934, 8.699, 5.559], [9.543, 6.236, 17.856], [0.883, 1.346, 24.153], [0.528, 1.953, 16.804], [3.478, 3.097, 23.068], [0.216, 4.531, 20.468], [8.726, 6.597, 23.044], [0.95, 6.405, 20.652], [2.361, 4.845, 22.772], [8.898, 6.976, 20.969], [7.606, 4.848, 22.76], [10.244, 10.062, 14.729], [4.848, 3.101, 24.541], [7.29, 10.091, 24.578], [6.142, 1.345, 24.164], [7.444, 1.292, 19.461], [3.478, 6.598, 23.065], [7.762, 3.482, 19.214], [8.724, 10.096, 23.044], [2.035, 3.094, 24.589], [6.741, 10.055, 16.693], [9.513, 2.064, 18.435], [4.506, 1.574, 18.847], [6.143, 4.846, 24.161], [10.093, 3.096, 24.52], [0.887, 4.844, 24.154], [5.4, 4.906, 16.302], [2.083, 1.752, 18.027], [8.384, 9.115, 14.759], [4.888, 1.353, 22.582], [4.888, 8.347, 22.581], [7.292, 6.597, 24.575], [2.033, 6.597, 24.581], [3.114, 6.589, 16.725], [7.607, 8.346, 22.757], [10.135, 1.35, 22.563], [0.872, 2.573, 20.541], [1.586, 4.563, 18.985], [10.136, 8.35, 22.565], [3.614, 2.82, 20.967], [7.286, 8.002, 18.448], [6.144, 8.344, 24.159], [5.236, 5.106, 20.522], [7.291, 3.098, 24.577], [0.887, 8.348, 24.152], [3.625, 6.462, 20.924], [3.476, 10.1, 23.064], [4.847, 10.1, 24.536], [3.583, 10.358, 20.901], [2.032, 10.097, 24.585], [2.451, 1.432, 19.985], [9.39, 4.979, 18.953], [5.564, 1.279, 20.488], [6.808, 2.905, 17.496], [10.094, 6.598, 24.519], [4.847, 6.598, 24.541], [0.79, 10.484, 20.114], [7.487, 8.278, 20.359], [0.959, 8.584, 14.721], [4.307, 8.414, 20.423], [2.224, 8.346, 19.636], [9.715, 1.229, 20.317], [8.724, 3.097, 23.045], [0.247, 8.284, 20.426], [2.36, 1.349, 22.77], [10.135, 4.845, 22.567], [8.968, 3.18, 20.914], [2.362, 8.35, 22.771], [4.886, 4.851, 22.582], [8.908, 9.836, 20.871], [10.091, 10.102, 24.518], [7.606, 1.346, 22.766], [0.952, 1.204, 14.973], [7.795, 1.125, 17.168], [4.317, 3.186, 17.256], [6.085, 7.778, 15.527], [9.621, 0.397, 16.559], [1.874, 3.751, 16.097], [4.404, 2.05, 15.662], [6.742, 5.227, 19.082], [4.55, 7.712, 18.581], [6.103, 6.61, 17.439], [8.272, 6.109, 16.858], [0.054, 7.064, 12.884], [2.476, 5.986, 12.633], [5.995, 9.719, 20.47], [5.892, 1.553, 13.686], [2.405, 6.408, 18.603], [6.026, 6.986, 20.784], [7.775, 10.049, 11.566], [2.436, 3.143, 13.6], [0.368, 5.914, 16.902], [6.242, 3.267, 20.596], [7.727, 4.311, 14.874], [5.311, 3.376, 13.526], [3.451, 7.858, 14.634]]}, "structure_after_r2SCAN": {"cell_angstrom": [10.5, 10.5, 30.0], "elements": "O O O O O Si Si O O O O O O O Si O O Si O O O Si Si Si Si O O Si O O O Si O Si O O O O O O O Si O O O Si O Si O O Si Si O O Si O Si O O Si Si O O O Si O Si O O Si O Si Hf Hf Hf Hf Hf O O O O Hf O O Hf O Hf Hf Hf O O O O Hf O Hf O O O O O O O O O O O O O O O Hf Hf O Hf O Hf O O O Hf O Hf O O O O Hf O Hf O Hf Hf Hf O O O O O O O O O Hf Pa O O O O O O Pa O Ba O O Pa Pa O O Ba O O Ba O Ba", "tags": "1110111100111110000111101000101100000110110110000100000100101100011000012121212121222121221112221112222122112112122122121111221111112122122122111111111111111111111111", "positions_angstrom": [[4.138, 4.656, 18.502], [2.459, 7.484, 10.506], [2.265, 4.839, 10.188], [6.349, 4.383, 5.893], [5.213, 10.074, 11.076], [2.982, 6.033, 11.112], [0.484, 4.525, 15.706], [4.594, 5.821, 11.02], [3.03, 7.819, 6.245], [0.044, 4.913, 8.624], [9.599, 8.546, 10.286], [5.935, 9.811, 14.018], [7.756, 2.589, 12.338], [6.413, 7.661, 11.575], [3.857, 0.502, 11.068], [4.617, 9.996, 6.414], [5.6, 1.878, 5.899], [1.66, 4.864, 8.68], [2.139, 3.711, 7.648], [0.218, 4.944, 14.185], [10.171, 9.891, 12.608], [7.599, 3.435, 11.011], [2.476, 8.807, 9.567], [7.954, 4.515, 6.157], [6.161, 6.179, 10.875], [3.749, 8.804, 8.594], [10.024, 2.492, 7.579], [2.183, 3.877, 6.027], [6.358, 2.912, 10.107], [4.959, 3.397, 7.973], [9.952, 7.458, 18.412], [9.365, 9.938, 11.266], [3.728, 3.622, 5.597], [8.817, 10.15, 6.294], [9.662, 0.844, 5.562], [1.021, 2.878, 5.431], [1.15, 9.013, 8.592], [7.197, 5.039, 11.42], [6.452, 6.37, 9.306], [2.187, 6.271, 8.085], [9.824, 3.438, 16.092], [6.898, 8.999, 15.108], [5.723, 0.973, 8.372], [6.849, 8.988, 9.355], [2.618, 10.08, 10.557], [6.803, 7.678, 8.444], [1.872, 5.429, 5.618], [10.202, 9.527, 9.076], [5.679, 7.827, 7.275], [3.729, 1.012, 12.567], [5.149, 3.364, 6.345], [10.038, 2.383, 5.951], [9.385, 9.998, 7.795], [8.171, 4.303, 7.773], [5.798, 0.552, 6.79], [3.997, 1.788, 10.051], [9.48, 3.697, 8.521], [8.848, 3.365, 5.411], [10.063, 0.347, 10.088], [4.233, 8.568, 7.08], [6.533, 9.175, 10.935], [8.946, 3.393, 10.034], [7.244, 10.468, 6.41], [8.555, 5.945, 5.641], [9.135, 7.288, 6.36], [7.404, 1.616, 15.078], [5.245, 2.307, 9.145], [8.223, 7.359, 7.719], [0.26, 7.228, 6.538], [1.817, 6.752, 6.573], [8.934, 8.699, 5.559], [9.45, 6.084, 17.674], [0.768, 1.156, 23.926], [0.463, 1.845, 16.665], [3.362, 2.907, 22.841], [0.128, 4.366, 20.258], [8.611, 6.406, 22.818], [0.842, 6.239, 20.427], [2.246, 4.655, 22.546], [8.773, 6.775, 20.755], [7.491, 4.657, 22.533], [10.248, 9.933, 14.657], [4.733, 2.911, 24.315], [7.175, 9.901, 24.351], [6.027, 1.155, 23.937], [7.389, 1.089, 19.277], [3.363, 6.408, 22.838], [7.679, 3.314, 19.024], [8.609, 9.906, 22.817], [1.92, 2.904, 24.362], [6.791, 9.835, 16.506], [9.413, 1.95, 18.236], [4.458, 1.392, 18.644], [6.028, 4.656, 23.935], [9.978, 2.906, 24.293], [0.772, 4.654, 23.928], [5.396, 4.663, 16.129], [2.052, 1.61, 17.825], [8.422, 8.884, 14.571], [4.773, 1.163, 22.356], [4.773, 8.157, 22.354], [7.176, 6.407, 24.349], [1.918, 6.407, 24.355], [3.087, 6.416, 16.509], [7.492, 8.156, 22.53], [10.02, 1.16, 22.336], [0.772, 2.389, 20.34], [1.501, 4.392, 18.795], [10.02, 8.16, 22.338], [3.527, 2.662, 20.739], [7.192, 7.787, 18.231], [6.029, 8.154, 23.933], [5.124, 4.905, 20.304], [7.176, 2.908, 24.351], [0.772, 8.158, 23.926], [3.511, 6.268, 20.678], [3.361, 9.91, 22.838], [4.732, 9.91, 24.31], [3.482, 10.191, 20.678], [1.917, 9.907, 24.359], [2.353, 1.266, 19.785], [9.295, 4.817, 18.75], [5.485, 1.08, 20.294], [6.656, 2.674, 17.361], [9.979, 6.408, 24.292], [4.732, 6.408, 24.314], [0.7, 10.323, 19.886], [7.38, 8.081, 20.148], [0.97, 8.472, 14.645], [4.183, 8.238, 20.199], [2.128, 8.16, 19.427], [9.622, 1.046, 20.12], [8.609, 2.907, 22.818], [0.159, 8.12, 20.217], [2.244, 1.159, 22.543], [10.02, 4.655, 22.34], [8.871, 3.002, 20.701], [2.247, 8.16, 22.545], [4.77, 4.661, 22.355], [8.814, 9.639, 20.646], [9.976, 9.912, 24.292], [7.491, 1.156, 22.54], [0.894, 1.112, 14.839], [7.755, 0.936, 17.032], [4.326, 2.992, 17.09], [6.118, 7.568, 15.328], [9.606, 0.23, 16.457], [1.848, 3.641, 15.954], [4.442, 1.827, 15.463], [6.646, 5.034, 18.851], [4.442, 7.553, 18.365], [5.996, 6.426, 17.262], [8.198, 5.958, 16.659], [0.026, 6.99, 12.822], [2.497, 5.973, 12.615], [5.892, 9.528, 20.258], [5.859, 1.442, 13.636], [2.318, 6.232, 18.368], [5.91, 6.789, 20.533], [7.763, 10.037, 11.541], [2.432, 3.121, 13.472], [0.325, 5.784, 16.766], [6.152, 3.078, 20.39], [7.737, 4.234, 14.655], [5.281, 3.251, 13.368], [3.467, 7.905, 14.551]]}, "run_times": ["melt and quench of 2 cells with the learned potential PET-MAD, 64 runs (166 atoms): 2,533 to 7,048 s each on 4 vCPUs (AMD EPYC, Intel Xeon).", "r²SCAN relaxation, 128 runs (166 atoms): 292 to 1,799 s each on 16 vCPUs (AMD EPYC, Intel Xeon).", "HSE06 single point, 4 runs (166 atoms): 450 to 884 s each on 16 vCPUs (AMD EPYC, Intel Xeon)."]}